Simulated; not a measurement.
{"material": "TaRh₃ on SiGe(001)", "family": "metallic compounds on silicon and germanium", "design": {"semiconductor": "SiGe", "face": "(001)", "contact": "TaRh3"}, "name": "TaRh₃ on SiGe(001)", "semiconductor": "SiGe", "semiconductor_face": "(001)", "contact": "TaRh3", "contact_structure": "relaxed from COD 1537859", "contact_space_group": "Pm-3m", "spin": "none, so any magnetic order is left out", "terminating_element": null, "segregated_element": null, "method": "Periodic cells of alternating semiconductor and contact, each with two interfaces and its own orientation of the contact, which takes the strain. The learned potential PET-MAD chose each cell's endings and arrangement. Our DFT code then relaxed all but the semiconductor's middle in r²SCAN (PAW, 480 eV). A barrier joins r²SCAN's Fermi level to the bulk's HSE06 band edges through the electrostatic potential in that middle, with spin–orbit coupling in the valence edge. It and the interface energy are means of the cell's two interfaces. The interface energy is against the bulk semiconductor and the strained contact, whose strain energy is the learned potential's, at the chemical potentials given, which are in the middle of any range that is left free, and against the pure element for any added atoms. That with no reservoir has each cell at the potentials that favour it least, of those that the two crystals allow. A relaxation has settled once its forces are under 0.12 eV/Å and the next step promises under 0.03 eV, or once they are under 0.35 eV/Å and two steps have gained under 0.03 eV.", "check_against_measurements": {"summary": "This method failed its comparison with measurements on such contacts. Against published barriers of 12 compound contacts on Si and Ge, half of them sputtered nitrides and most with one reading, it was 0.30 eV off (root mean square). The difference between two contacts was 0.36 eV off, which is worse than the 0.26 eV of predicting none, and had the right sign in only 7 of 18 pairs that differ by 0.2 eV or more. Three of the nitrides, including the worst miss, had an amorphous layer at the interface, which the calculation lacks, but it fails without them too. SiGe and interface energies are unchecked. So these values are this method's, and aren't known to be a real contact's.", "properties": {}}, "notes": ["every interface is clean and at 0 K; the search lets the outer 3 to 4 Å of each crystal mix, which for a reactive metal can take up most or all of the contact, as that may be only 11 Å thick", "the search is short and can miss the lowest arrangement, and the barriers have no image lowering or band bending", "the k-mesh is shifted to leave out the zone's centre, so states at a band's very edge aren't sampled; a negative barrier means that the Fermi level lies in the band, and its size is rough", "VASP supplied the band edges' small steps from the k-mesh to the true extrema, and the spin–orbit shift", "SiGe is an ordered crystal, which stands for the alloy with equal parts"], "caution": "Some of these results are doubtful; see the notes after them.", "electron_barrier_eV": 0.64, "hole_barrier_eV": 0.39, "hse06_band_gap_eV": 1.03, "interface_energy_J_per_m2": -0.1, "interface_energy_with_no_reservoir_J_per_m2": 0.38, "values_are": "means over the cells", "cells_without_a_result": 0, "barrier_standard_error_eV": 0.1, "barrier_standard_error_is": "from the 0.14 eV by which such a contact's cells usually scatter", "chemical_potentials_against_the_elements_eV": {"Si": 0.01, "Ge": 0.01, "Ta": -1.31, "Rh": -0.43}, "cells": [{"contact_face": "(100)", "contact_strains_percent": [1.5, 1.5], "area_angstrom2": 61.5, "formula": "Ge32Rh44Si36Ta12", "electron_barrier_eV": 0.67, "hole_barrier_eV": 0.37, "interface_energy_J_per_m2": -0.16, "k_mesh": [4, 4, 1], "largest_force_eV_per_angstrom": 0.029, "relaxation_settled": true, "thickest_mixed_layer_angstrom": 0.0, "contact_atoms": 56, "contact_atoms_over_3.6_angstrom_from_the_semiconductors": 32, "structure_from_the_learned_potential": {"lattice_angstrom": [[7.841, 0.0, 0.0], [0.0, 7.841, 0.0], [-3.918, -3.927, 36.352]], "species": ["Rh", "Rh", "Rh", "Rh", "Ta", "Ta", "Ta", "Ta", "Rh", "Rh", "Rh", "Rh", "Rh", "Rh", "Rh", "Rh", "Si", "Si", "Si", "Si", "Ge", "Ge", "Ge", "Ge", "Si", "Si", "Si", "Si", "Ge", "Ge", "Ge", "Ge", "Si", "Si", "Si", "Si", "Ge", "Ge", "Ge", "Ge", "Si", "Si", "Si", "Si", "Ge", "Ge", "Ge", "Ge", "Si", "Si", "Si", "Si", "Ge", "Ge", "Ge", "Ge", "Si", "Si", "Si", "Si", "Ge", "Ge", "Ge", "Ge", "Si", "Si", "Si", "Si", "Ge", "Ge", "Ge", "Ge", "Si", "Si", "Si", "Si", "Ge", "Ge", "Ge", "Ge", "Si", "Si", "Si", "Si", "Rh", "Rh", "Rh", "Rh", "Rh", "Rh", "Rh", "Rh", "Ta", "Ta", "Ta", "Ta", "Rh", "Rh", "Rh", "Rh", "Rh", "Rh", "Rh", "Rh", "Rh", "Rh", "Rh", "Rh", "Rh", "Rh", "Rh", "Rh", "Ta", "Ta", "Ta", "Ta", "Rh", "Rh", "Rh", "Rh", "Rh", "Rh", "Rh", "Rh"], "cartesian_positions_angstrom": [[3.916, 7.846, -15.087], [7.837, 3.925, -15.087], [3.916, 3.925, -15.087], [7.837, 7.846, -15.087], [1.953, 5.886, -15.004], [5.874, 5.885, -15.004], [1.954, 1.964, -15.004], [5.874, 1.965, -15.004], [5.876, 7.846, -13.177], [1.955, 3.926, -13.177], [5.876, 3.926, -13.176], [1.955, 7.846, -13.176], [3.916, 5.885, -13.119], [7.837, 1.965, -13.119], [7.837, 5.885, -13.118], [3.916, 1.965, -13.118], [3.914, 7.846, -11.829], [7.835, 3.925, -11.829], [3.914, 3.925, -11.829], [7.835, 7.846, -11.829], [3.922, 5.886, -10.394], [3.922, 1.965, -10.394], [7.843, 1.965, -10.394], [7.843, 5.886, -10.394], [5.883, 1.966, -9.038], [1.962, 1.966, -9.037], [1.962, 5.887, -9.038], [5.882, 5.887, -9.038], [5.882, 3.925, -7.64], [1.961, 3.925, -7.64], [5.882, 7.845, -7.64], [1.961, 7.845, -7.64], [3.921, 3.922, -6.245], [3.921, 0.002, -6.245], [0.0, 3.922, -6.245], [0.0, 0.002, -6.245], [3.921, 5.881, -4.852], [3.921, 1.96, -4.852], [0.0, 5.881, -4.852], [0.0, 1.96, -4.852], [5.881, 1.96, -3.465], [5.881, 5.881, -3.465], [1.96, 1.96, -3.465], [1.96, 5.881, -3.465], [5.881, 3.921, -2.079], [5.881, 0.0, -2.079], [1.96, 3.921, -2.079], [1.96, 0.0, -2.079], [0.0, 0.0, -0.693], [0.0, 3.921, -0.693], [3.921, 0.0, -0.693], [3.921, 3.921, -0.693], [0.0, 1.96, 0.693], [0.0, 5.881, 0.693], [3.921, 1.96, 0.693], [3.921, 5.881, 0.693], [1.96, 5.881, 2.079], [1.96, 1.96, 2.079], [5.881, 5.881, 2.079], [5.881, 1.96, 2.079], [1.96, 0.0, 3.465], [1.96, 3.921, 3.465], [5.881, 0.0, 3.465], [5.881, 3.921, 3.465], [3.921, 3.921, 4.852], [3.921, 0.0, 4.852], [7.841, 3.921, 4.852], [7.841, 0.0, 4.852], [3.921, 5.88, 6.246], [3.922, 1.959, 6.246], [7.842, 5.88, 6.247], [7.842, 1.959, 6.247], [5.881, 5.875, 7.642], [1.961, 1.954, 7.642], [5.881, 1.954, 7.642], [1.961, 5.875, 7.642], [5.884, 3.913, 8.999], [1.963, 3.913, 8.999], [5.884, 7.834, 8.999], [1.963, 7.834, 8.999], [3.919, 3.916, 10.434], [3.919, 7.838, 10.434], [7.84, 3.917, 10.434], [7.839, 7.837, 10.434], [1.958, 7.836, 11.718], [5.879, 3.916, 11.718], [1.958, 3.916, 11.718], [5.879, 7.836, 11.718], [7.839, 1.956, 11.78], [3.918, 5.876, 11.78], [3.918, 1.956, 11.781], [7.839, 5.876, 11.781], [5.876, 1.957, 13.608], [1.955, 1.957, 13.608], [1.956, 5.878, 13.608], [5.875, 5.877, 13.609], [3.917, 7.838, 13.693], [3.917, 3.918, 13.693], [7.838, 3.918, 13.693], [7.838, 7.839, 13.693], [1.958, 7.837, 15.575], [1.958, 3.917, 15.575], [5.878, 7.837, 15.575], [5.878, 3.917, 15.575], [3.917, 5.878, 15.581], [3.917, 1.957, 15.581], [7.837, 5.878, 15.581], [7.837, 1.957, 15.581], [3.917, 7.839, 17.478], [3.917, 3.918, 17.478], [7.838, 7.839, 17.478], [7.838, 3.918, 17.478], [1.956, 5.878, 17.479], [1.956, 1.958, 17.479], [5.877, 5.879, 17.479], [5.876, 1.958, 17.479], [1.959, 7.838, 19.376], [1.959, 3.917, 19.376], [5.879, 7.838, 19.376], [5.879, 3.917, 19.376], [3.918, 5.878, 19.38], [3.918, 1.958, 19.38], [7.838, 5.878, 19.38], [7.838, 1.958, 19.38]]}, "structure_relaxed_in_r2scan": {"lattice_angstrom": [[7.841, 0.0, 0.0], [0.0, 7.841, 0.0], [-3.92, -3.927, 36.262]], "species": ["Rh", "Rh", "Rh", "Rh", "Ta", "Ta", "Ta", "Ta", "Rh", "Rh", "Rh", "Rh", "Rh", "Rh", "Rh", "Rh", "Si", "Si", "Si", "Si", "Ge", "Ge", "Ge", "Ge", "Si", "Si", "Si", "Si", "Ge", "Ge", "Ge", "Ge", "Si", "Si", "Si", "Si", "Ge", "Ge", "Ge", "Ge", "Si", "Si", "Si", "Si", "Ge", "Ge", "Ge", "Ge", "Si", "Si", "Si", "Si", "Ge", "Ge", "Ge", "Ge", "Si", "Si", "Si", "Si", "Ge", "Ge", "Ge", "Ge", "Si", "Si", "Si", "Si", "Ge", "Ge", "Ge", "Ge", "Si", "Si", "Si", "Si", "Ge", "Ge", "Ge", "Ge", "Si", "Si", "Si", "Si", "Rh", "Rh", "Rh", "Rh", "Rh", "Rh", "Rh", "Rh", "Ta", "Ta", "Ta", "Ta", "Rh", "Rh", "Rh", "Rh", "Rh", "Rh", "Rh", "Rh", "Rh", "Rh", "Rh", "Rh", "Rh", "Rh", "Rh", "Rh", "Ta", "Ta", "Ta", "Ta", "Rh", "Rh", "Rh", "Rh", "Rh", "Rh", "Rh", "Rh"], "cartesian_positions_angstrom": [[3.916, 7.844, -15.055], [7.836, 3.924, -15.055], [3.916, 3.924, -15.055], [7.836, 7.844, -15.055], [1.955, 5.884, -14.96], [5.875, 5.884, -14.96], [1.955, 1.964, -14.96], [5.875, 1.964, -14.96], [5.876, 7.844, -13.178], [1.955, 3.924, -13.178], [5.876, 3.924, -13.178], [1.955, 7.844, -13.178], [3.916, 5.884, -13.105], [7.836, 1.964, -13.105], [7.836, 5.884, -13.105], [3.916, 1.964, -13.105], [3.915, 7.844, -11.822], [7.836, 3.924, -11.822], [3.915, 3.924, -11.822], [7.836, 7.844, -11.822], [3.918, 5.884, -10.409], [3.918, 1.963, -10.409], [7.839, 1.963, -10.409], [7.839, 5.884, -10.409], [5.879, 1.963, -9.046], [1.958, 1.963, -9.046], [1.958, 5.884, -9.046], [5.879, 5.884, -9.046], [5.88, 3.923, -7.648], [1.959, 3.923, -7.648], [5.88, 7.843, -7.648], [1.959, 7.843, -7.648], [3.92, 3.922, -6.25], [3.92, 0.001, -6.25], [-0.001, 3.922, -6.25], [-0.001, 0.001, -6.25], [3.921, 5.881, -4.852], [3.921, 1.96, -4.852], [0.0, 5.881, -4.852], [0.0, 1.96, -4.852], [5.881, 1.96, -3.465], [5.881, 5.881, -3.465], [1.96, 1.96, -3.465], [1.96, 5.881, -3.465], [5.881, 3.921, -2.079], [5.881, 0.0, -2.079], [1.96, 3.921, -2.079], [1.96, 0.0, -2.079], [0.0, 0.0, -0.693], [0.0, 3.921, -0.693], [3.921, 0.0, -0.693], [3.921, 3.921, -0.693], [0.0, 1.96, 0.693], [0.0, 5.881, 0.693], [3.921, 1.96, 0.693], [3.921, 5.881, 0.693], [1.96, 5.881, 2.079], [1.96, 1.96, 2.079], [5.881, 5.881, 2.079], [5.881, 1.96, 2.079], [1.96, 0.0, 3.465], [1.96, 3.921, 3.465], [5.881, 0.0, 3.465], [5.881, 3.921, 3.465], [3.921, 3.921, 4.852], [3.921, 0.0, 4.852], [7.841, 3.921, 4.852], [7.841, 0.0, 4.852], [3.92, 5.88, 6.254], [3.92, 1.96, 6.254], [7.84, 5.88, 6.254], [7.84, 1.96, 6.254], [5.88, 5.879, 7.654], [1.959, 1.958, 7.654], [5.88, 1.958, 7.654], [1.959, 5.879, 7.654], [5.879, 3.918, 9.019], [1.959, 3.918, 9.019], [5.879, 7.839, 9.019], [1.959, 7.839, 9.019], [3.917, 3.918, 10.436], [3.917, 7.838, 10.436], [7.838, 3.918, 10.436], [7.838, 7.838, 10.436], [1.957, 7.838, 11.721], [5.877, 3.918, 11.721], [1.957, 3.918, 11.721], [5.877, 7.838, 11.721], [7.838, 1.957, 11.795], [3.917, 5.878, 11.795], [3.917, 1.957, 11.795], [7.838, 5.878, 11.795], [5.877, 1.957, 13.578], [1.956, 1.957, 13.578], [1.956, 5.878, 13.578], [5.877, 5.878, 13.578], [3.917, 7.838, 13.673], [3.917, 3.917, 13.673], [7.837, 3.917, 13.673], [7.837, 7.838, 13.673], [1.956, 7.838, 15.558], [1.956, 3.917, 15.558], [5.877, 7.838, 15.558], [5.877, 3.917, 15.558], [3.916, 5.878, 15.543], [3.916, 1.957, 15.543], [7.837, 5.878, 15.543], [7.837, 1.957, 15.543], [3.916, 7.838, 17.443], [3.916, 3.917, 17.443], [7.837, 7.838, 17.443], [7.837, 3.917, 17.443], [1.956, 5.878, 17.442], [1.956, 1.957, 17.442], [5.877, 5.878, 17.442], [5.876, 1.957, 17.442], [1.956, 7.838, 19.341], [1.956, 3.917, 19.341], [5.877, 7.838, 19.341], [5.877, 3.917, 19.341], [3.916, 5.878, 19.326], [3.916, 1.957, 19.326], [7.837, 5.878, 19.326], [7.837, 1.957, 19.326]]}}, {"contact_face": "(100)", "contact_strains_percent": [1.5, 1.5], "area_angstrom2": 76.9, "formula": "Ge44Rh56Si45Ta15", "electron_barrier_eV": 0.62, "hole_barrier_eV": 0.41, "interface_energy_J_per_m2": -0.04, "rough_electron_barriers_at_the_semiconductors_upper_and_lower_faces_from_the_field_in_its_middle_eV": [0.73, 0.52], "depth_of_the_deepest_atom_whose_bonding_differs_from_the_bulks_angstrom": 5.5, "k_mesh": [4, 4, 1], "largest_force_eV_per_angstrom": 0.053, "relaxation_settled": true, "thickest_mixed_layer_angstrom": 2.5, "contact_atoms": 71, "contact_atoms_over_3.6_angstrom_from_the_semiconductors": 33, "structure_from_the_learned_potential": {"lattice_angstrom": [[3.921, 7.841, 0.0], [-7.841, 3.921, 0.0], [-2.55, -2.744, 37.04]], "species": ["Ta", "Rh", "Rh", "Ta", "Ta", "Rh", "Ta", "Ta", "Rh", "Rh", "Rh", "Rh", "Rh", "Rh", "Rh", "Rh", "Rh", "Rh", "Rh", "Rh", "Si", "Si", "Si", "Ge", "Ge", "Si", "Ge", "Ge", "Ge", "Rh", "Rh", "Ge", "Ge", "Ge", "Si", "Ge", "Si", "Si", "Si", "Si", "Si", "Ge", "Ge", "Ge", "Ge", "Ge", "Si", "Si", "Si", "Si", "Si", "Ge", "Ge", "Ge", "Ge", "Ge", "Si", "Si", "Si", "Si", "Si", "Ge", "Ge", "Ge", "Ge", "Ge", "Si", "Si", "Si", "Si", "Si", "Ge", "Ge", "Ge", "Ge", "Ge", "Si", "Si", "Si", "Si", "Si", "Ge", "Ge", "Ge", "Ge", "Ge", "Si", "Si", "Si", "Si", "Si", "Ge", "Ge", "Ge", "Ge", "Ge", "Si", "Si", "Si", "Si", "Si", "Ge", "Rh", "Ge", "Ge", "Ge", "Ge", "Si", "Si", "Rh", "Rh", "Si", "Rh", "Rh", "Rh", "Rh", "Rh", "Si", "Rh", "Si", "Rh", "Ta", "Ta", "Rh", "Rh", "Rh", "Ta", "Ta", "Ta", "Rh", "Rh", "Rh", "Rh", "Rh", "Rh", "Rh", "Rh", "Rh", "Rh", "Rh", "Rh", "Rh", "Rh", "Rh", "Rh", "Ta", "Ta", "Ta", "Ta", "Ta", "Rh", "Rh", "Rh", "Rh", "Rh", "Rh", "Rh", "Rh", "Rh", "Rh"], "cartesian_positions_angstrom": [[-2.592, 3.663, -16.216], [-2.184, 6.422, -16.203], [-5.363, 4.101, -16.191], [-4.919, 6.85, -16.193], [-1.819, 9.182, -16.172], [0.987, 8.744, -16.171], [0.572, 6.035, -16.142], [-0.232, 0.534, -16.138], [0.188, 3.28, -16.125], [-4.582, 9.562, -16.128], [-3.779, 5.237, -14.358], [-4.174, 2.515, -14.319], [-0.598, 7.606, -14.277], [-1.066, 4.873, -14.253], [-3.345, 7.946, -14.234], [-2.98, 10.743, -14.221], [-1.421, 2.112, -14.178], [-6.487, 5.62, -14.076], [1.787, 4.434, -14.026], [2.149, 7.231, -13.915], [0.477, 6.004, -12.83], [0.093, 3.328, -12.827], [-5.349, 3.899, -12.746], [0.774, 8.898, -12.668], [-2.757, 3.819, -12.616], [-0.213, 0.695, -12.609], [-4.348, 9.546, -12.602], [-4.753, 6.611, -12.562], [-1.992, 7.156, -12.324], [-1.852, 9.634, -11.611], [-1.034, 4.931, -11.385], [-0.083, 2.169, -10.537], [0.187, 8.937, -10.313], [-4.034, 9.06, -10.219], [-4.101, 6.634, -10.227], [0.257, 6.495, -10.078], [-2.047, 5.82, -9.226], [-1.933, 9.75, -9.214], [-6.002, 5.978, -9.068], [-1.922, 1.938, -9.019], [2.077, 5.907, -8.777], [-5.869, 3.909, -7.78], [-1.932, 7.814, -7.71], [-2.041, 3.942, -7.687], [1.874, 3.895, -7.515], [2.094, 7.906, -7.509], [0.019, 7.841, -6.261], [-3.966, 3.922, -6.278], [-3.905, 7.828, -6.258], [0.118, 0.005, -6.216], [-0.102, 3.93, -6.223], [-3.921, 1.96, -4.852], [-3.921, 5.881, -4.852], [-3.921, 9.802, -4.852], [0.0, 1.96, -4.852], [0.0, 5.881, -4.852], [1.96, 5.881, -3.465], [-1.96, 1.96, -3.465], [-1.96, 5.881, -3.465], [-1.96, 9.802, -3.465], [-5.881, 5.881, -3.465], [1.96, 7.841, -2.079], [-1.96, 3.921, -2.079], [-1.96, 7.841, -2.079], [-5.881, 3.921, -2.079], [1.96, 3.921, -2.079], [-3.921, 7.841, -0.693], [0.0, 0.0, -0.693], [0.0, 3.921, -0.693], [0.0, 7.841, -0.693], [-3.921, 3.921, -0.693], [-3.921, 9.802, 0.693], [0.0, 1.96, 0.693], [0.0, 5.881, 0.693], [-3.921, 1.96, 0.693], [-3.921, 5.881, 0.693], [-1.96, 5.881, 2.079], [-1.96, 9.802, 2.079], [-5.881, 5.881, 2.079], [1.96, 5.881, 2.079], [-1.96, 1.96, 2.079], [-1.96, 7.841, 3.465], [-5.881, 3.921, 3.465], [1.96, 3.921, 3.465], [1.96, 7.841, 3.465], [-1.96, 3.921, 3.465], [0.0, 3.921, 4.852], [0.0, 7.841, 4.852], [-3.921, 3.921, 4.852], [-3.921, 7.841, 4.852], [0.0, 0.0, 4.852], [0.045, 5.886, 6.192], [-3.974, 1.966, 6.237], [-3.891, 5.883, 6.232], [-3.938, 9.79, 6.233], [-0.068, 1.948, 6.29], [-1.891, 5.892, 7.566], [-2.003, 9.769, 7.641], [-2.061, 2.025, 7.689], [1.957, 5.928, 7.637], [-5.516, 5.898, 8.012], [-1.592, 7.818, 8.974], [0.076, 1.686, 8.899], [-2.03, 4.006, 9.045], [1.394, 4.048, 9.037], [1.89, 7.863, 9.094], [-6.208, 3.73, 9.193], [-3.973, 9.243, 10.042], [-4.311, 6.243, 10.033], [0.091, 7.962, 10.754], [-0.293, 3.826, 10.817], [-0.935, 5.959, 11.175], [-2.724, 7.555, 11.206], [-3.025, 4.632, 11.222], [-6.025, 5.147, 11.284], [-2.305, 10.298, 11.37], [-5.504, 7.959, 11.317], [-0.658, 1.532, 11.356], [2.713, 6.939, 11.344], [-3.76, 2.391, 11.449], [1.515, 8.655, 13.065], [1.116, 5.66, 13.126], [-4.378, 6.374, 13.182], [-3.957, 9.13, 13.203], [0.72, 2.837, 13.21], [-4.696, 3.688, 13.277], [-1.245, 8.733, 13.316], [-1.89, 3.345, 13.312], [-7.41, 3.944, 13.322], [-1.639, 6.051, 13.345], [-5.912, 5.261, 15.166], [-0.406, 4.468, 15.12], [-2.812, 7.614, 15.157], [2.669, 6.812, 15.068], [-3.553, 2.12, 15.141], [-3.181, 4.851, 15.171], [-5.549, 8.0, 15.08], [-0.005, 7.216, 15.096], [-2.381, 10.327, 15.152], [-0.818, 1.709, 15.143], [-4.741, 3.674, 17.068], [0.748, 2.901, 17.051], [-1.586, 6.038, 17.052], [-3.98, 9.17, 17.044], [1.539, 8.373, 17.041], [-4.364, 6.435, 17.076], [1.156, 5.647, 17.062], [-1.193, 8.764, 17.068], [-7.5, 4.081, 17.06], [-1.994, 3.287, 17.055], [-5.93, 5.254, 18.961], [-0.42, 4.462, 18.969], [-2.784, 7.598, 18.958], [2.691, 6.818, 18.966], [-3.538, 2.114, 18.969], [-3.158, 4.855, 18.964], [-5.541, 7.996, 18.971], [-0.022, 7.211, 18.967], [-2.396, 10.346, 18.952], [-0.818, 1.718, 18.968]]}, "structure_relaxed_in_r2scan": {"lattice_angstrom": [[3.921, 7.841, 0.0], [-7.841, 3.921, 0.0], [-2.577, -2.718, 37.001]], "species": ["Ta", "Rh", "Rh", "Ta", "Ta", "Rh", "Ta", "Ta", "Rh", "Rh", "Rh", "Rh", "Rh", "Rh", "Rh", "Rh", "Rh", "Rh", "Rh", "Rh", "Si", "Si", "Si", "Ge", "Ge", "Si", "Ge", "Ge", "Ge", "Rh", "Rh", "Ge", "Ge", "Ge", "Si", "Ge", "Si", "Si", "Si", "Si", "Si", "Ge", "Ge", "Ge", "Ge", "Ge", "Si", "Si", "Si", "Si", "Si", "Ge", "Ge", "Ge", "Ge", "Ge", "Si", "Si", "Si", "Si", "Si", "Ge", "Ge", "Ge", "Ge", "Ge", "Si", "Si", "Si", "Si", "Si", "Ge", "Ge", "Ge", "Ge", "Ge", "Si", "Si", "Si", "Si", "Si", "Ge", "Ge", "Ge", "Ge", "Ge", "Si", "Si", "Si", "Si", "Si", "Ge", "Ge", "Ge", "Ge", "Ge", "Si", "Si", "Si", "Si", "Si", "Ge", "Rh", "Ge", "Ge", "Ge", "Ge", "Si", "Si", "Rh", "Rh", "Si", "Rh", "Rh", "Rh", "Rh", "Rh", "Si", "Rh", "Si", "Rh", "Ta", "Ta", "Rh", "Rh", "Rh", "Ta", "Ta", "Ta", "Rh", "Rh", "Rh", "Rh", "Rh", "Rh", "Rh", "Rh", "Rh", "Rh", "Rh", "Rh", "Rh", "Rh", "Rh", "Rh", "Ta", "Ta", "Ta", "Ta", "Ta", "Rh", "Rh", "Rh", "Rh", "Rh", "Rh", "Rh", "Rh", "Rh", "Rh"], "cartesian_positions_angstrom": [[-2.598, 3.641, -16.218], [-2.184, 6.392, -16.18], [-5.363, 4.094, -16.177], [-4.934, 6.854, -16.202], [-1.828, 9.174, -16.174], [1.004, 8.734, -16.144], [0.557, 6.024, -16.164], [-0.222, 0.525, -16.144], [0.171, 3.282, -16.097], [-4.612, 9.558, -16.109], [-3.793, 5.238, -14.364], [-4.163, 2.52, -14.308], [-0.592, 7.607, -14.285], [-1.039, 4.858, -14.209], [-3.358, 7.96, -14.254], [-2.986, 10.735, -14.224], [-1.418, 2.12, -14.13], [-6.503, 5.621, -14.064], [1.772, 4.418, -13.965], [2.139, 7.217, -13.922], [0.472, 6.019, -12.797], [0.092, 3.322, -12.69], [-5.369, 3.897, -12.744], [0.767, 8.885, -12.657], [-2.743, 3.849, -12.635], [-0.213, 0.642, -12.633], [-4.351, 9.539, -12.588], [-4.733, 6.606, -12.578], [-1.992, 7.33, -12.321], [-1.885, 9.728, -11.499], [-1.149, 5.135, -11.386], [-0.03, 1.964, -10.552], [0.172, 9.003, -10.288], [-4.056, 9.067, -10.183], [-4.102, 6.629, -10.217], [0.197, 6.568, -10.028], [-2.085, 5.868, -9.154], [-1.976, 9.777, -9.136], [-5.977, 5.931, -9.044], [-1.889, 1.939, -9.029], [2.032, 5.892, -8.774], [-5.865, 3.912, -7.723], [-1.917, 7.832, -7.679], [-2.027, 3.935, -7.687], [1.865, 3.878, -7.522], [2.091, 7.905, -7.515], [0.034, 7.844, -6.245], [-3.947, 3.917, -6.264], [-3.912, 7.827, -6.257], [0.105, 0.006, -6.202], [-0.095, 3.928, -6.216], [-3.921, 1.96, -4.852], [-3.921, 5.881, -4.852], [-3.921, 9.802, -4.852], [0.0, 1.96, -4.852], [0.0, 5.881, -4.852], [1.96, 5.881, -3.465], [-1.96, 1.96, -3.465], [-1.96, 5.881, -3.465], [-1.96, 9.802, -3.465], [-5.881, 5.881, -3.465], [1.96, 7.841, -2.079], [-1.96, 3.921, -2.079], [-1.96, 7.841, -2.079], [-5.881, 3.921, -2.079], [1.96, 3.921, -2.079], [-3.921, 7.841, -0.693], [0.0, 0.0, -0.693], [0.0, 3.921, -0.693], [0.0, 7.841, -0.693], [-3.921, 3.921, -0.693], [-3.921, 9.802, 0.693], [0.0, 1.96, 0.693], [0.0, 5.881, 0.693], [-3.921, 1.96, 0.693], [-3.921, 5.881, 0.693], [-1.96, 5.881, 2.079], [-1.96, 9.802, 2.079], [-5.881, 5.881, 2.079], [1.96, 5.881, 2.079], [-1.96, 1.96, 2.079], [-1.96, 7.841, 3.465], [-5.881, 3.921, 3.465], [1.96, 3.921, 3.465], [1.96, 7.841, 3.465], [-1.96, 3.921, 3.465], [0.0, 3.921, 4.852], [0.0, 7.841, 4.852], [-3.921, 3.921, 4.852], [-3.921, 7.841, 4.852], [0.0, 0.0, 4.852], [0.018, 5.888, 6.176], [-3.954, 1.961, 6.223], [-3.905, 5.888, 6.223], [-3.939, 9.794, 6.231], [-0.057, 1.94, 6.303], [-1.913, 5.915, 7.563], [-1.98, 9.779, 7.628], [-2.061, 2.036, 7.713], [1.929, 5.962, 7.604], [-5.62, 6.008, 7.912], [-1.597, 7.841, 8.97], [0.054, 1.62, 8.923], [-2.07, 4.03, 9.021], [1.376, 4.09, 8.996], [1.854, 7.847, 9.114], [-6.278, 3.684, 9.223], [-3.952, 9.277, 10.014], [-4.385, 6.241, 9.985], [0.071, 7.927, 10.779], [-0.304, 3.863, 10.746], [-1.004, 5.941, 11.177], [-2.77, 7.579, 11.187], [-3.1, 4.634, 11.2], [-6.038, 5.152, 11.277], [-2.364, 10.313, 11.412], [-5.502, 7.985, 11.279], [-0.648, 1.58, 11.383], [2.721, 6.941, 11.334], [-3.835, 2.385, 11.428], [1.49, 8.671, 13.038], [1.091, 5.653, 13.128], [-4.402, 6.392, 13.185], [-4.01, 9.143, 13.194], [0.686, 2.887, 13.174], [-4.73, 3.716, 13.259], [-1.281, 8.749, 13.33], [-1.94, 3.358, 13.305], [-7.441, 3.966, 13.345], [-1.691, 6.067, 13.331], [-5.944, 5.279, 15.148], [-0.441, 4.49, 15.099], [-2.842, 7.627, 15.16], [2.623, 6.841, 15.051], [-3.577, 2.138, 15.116], [-3.209, 4.862, 15.163], [-5.591, 8.036, 15.092], [-0.035, 7.235, 15.068], [-2.413, 10.335, 15.146], [-0.85, 1.739, 15.118], [-4.775, 3.699, 17.048], [0.717, 2.924, 17.028], [-1.622, 6.056, 17.034], [-4.02, 9.189, 17.03], [1.503, 8.393, 17.008], [-4.392, 6.447, 17.048], [1.115, 5.655, 17.039], [-1.231, 8.783, 17.047], [-7.535, 4.099, 17.026], [-2.022, 3.307, 17.035], [-5.964, 5.271, 18.944], [-0.456, 4.48, 18.941], [-2.806, 7.616, 18.942], [2.656, 6.842, 18.947], [-3.567, 2.128, 18.938], [-3.193, 4.87, 18.948], [-5.576, 8.015, 18.953], [-0.055, 7.231, 18.938], [-2.432, 10.371, 18.926], [-0.851, 1.732, 18.942]]}}], "notes_on_the_results": {"notes": ["in 1 of its 2 cells the two crystals have mixed, so the interface isn't abrupt: the barrier there is that of the mixed layer found, and not of the contact's own crystal and face, and the interface energy includes the heat of that reaction, as far as this thin cell and short search let it go", "the search could add or remove atoms at the chemical potentials given, as if from a reservoir, and the interface energy includes what that gained; had the two crystals been their only source, with pure elements left over, the same cells would give 0.38 J/m², or less if those elements reacted in turn"]}, "run_times": ["structure search with the learned potential PET-MAD, 3 runs (121 to 160 atoms): 848 to 1,029 s each on 16 vCPUs (AMD EPYC, Intel Xeon).", "r²SCAN relaxation in our DFT code, 2 runs (124 to 160 atoms): 88 to 299 s each on 16 vCPUs (AMD EPYC, Intel Xeon).", "r²SCAN single point in our DFT code (124 atoms): 722 s on 16 vCPUs (Intel Xeon).", "r²SCAN single point in our DFT code (160 atoms): 275 s on 16 vCPUs (AMD EPYC)."]}